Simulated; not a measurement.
{"formula": "NdPt2", "space_group": "Fd-3m", "property": "relaxed structure and ground state", "method": {"name": "PBE", "program": "our DFT code", "in_general": "The crystal is relaxed with density functional theory in our DFT code, a plane-wave PAW code, using PBE, a GGA functional, with spin. DFT starts from a learned potential's guess (PET-MAD or PET-OMat) where that lies near the starting structure, and from the starting structure too where the guess goes far. A few collinear magnetic orders are tried wherever a moment survives, and the relaxation keeps the starting symmetry unless such an order lowers it. All this is at 0 K, for perfectly ordered crystals, without zero-point energy, spin–orbit coupling, a Hubbard U or long-range dispersion forces.", "caveats": ["Holding 4f in the core can leave false steps in formation energy against La and Lu, which keep it in the valence. We haven't measured them in PBE. A frozen 4f shell overstates the lanthanides' contraction. In our r²SCAN tests against measured cells, insulators' volumes were typically 2% too large with Pr or Nd and 1 to 2% too small with Dy to Tm, against 0.5% too large with Y, La or Lu.", "Our PAW files hold the 4f electrons of Nd in the core, as those of a trivalent ion, so its 4f moments and levels are left out unless a method treats that shell by name."]}, "notes": ["Nd is calculated as trivalent, with its 4f electrons held in the core, so their moment and levels are left out. Its PAW file is pslibrary's, regenerated by Quantum ESPRESSO 7.5's atomic code with an added f projector that was set by agreement with VASP.", "Holding 4f in the core can leave false steps in formation energy against La and Lu, which keep it in the valence. We haven't measured them in PBE. A frozen 4f shell overstates the lanthanides' contraction. In our r²SCAN tests against measured cells, insulators' volumes were typically 2% too large with Pr or Nd and 1 to 2% too small with Dy to Tm, against 0.5% too large with Y, La or Lu."], "values": {"volume_Å3_per_atom": 19.82, "density_g_per_cm3": 14.92, "formation_energy_eV_per_atom": -1.036, "band_gap_eV": 0.0, "magnetic_order_without_4f_moments": "none"}, "structure": {"origin_choice": 2, "cell": {"a": 7.806}, "sites": [["Nd", "8a", 0.125, 0.125, 0.125], ["Pt", "16d", 0.5, 0.5, 0.5]], "relaxed_in": "PBE", "starting_structure": "a measured one from the Crystallography Open Database", "before_relaxation": {"space_group": "Fd-3m", "origin_choice": 2, "cell": {"a": 7.694}, "sites": [["Nd", "8a", 0.125, 0.125, 0.125], ["Pt", "16d", 0.5, 0.5, 0.5]]}}, "measured": ["Measured at an unlisted temperature: a = 7.694 Å (Compton and Matthias, Acta Crystallographica 12, 651, 1959; COD 2310887). The relaxed volume is 4.4% larger."], "notes_on_the_results": {"notes": ["Relaxed NdPt₂: space group Fd-3m, 6 atoms in the primitive cell, 19.82 Å³ per atom, 14.92 g/cm³", "Neighbours: Nd has 12 Pt at 3.24 Å and 4 Nd at 3.38 Å. Pt has 6 Pt at 2.76 Å and 6 Nd at 3.24 Å [icosahedron].", "Formation energy: −1.036 eV per atom, from double hcp Nd (space group P6_3/mmc) and fcc Pt (space group Fm-3m).", "Magnetism: no moments. No lower state came from starting with parallel spins. Nd's 4f moment is left out, since its 4f electrons are held in the core.", "Band gap (PBE): none, so it is a metal. The density of states at the Fermi level, averaged over about 0.1 eV, is 0.32 per eV per atom."]}, "run_times": {"this_calculation": ["The learned potential PET-OMat, first guess at the structure, which DFT may not use (6 atoms): 8 s on 4 vCPUs (Intel Xeon).", "Our DFT code, PBE single point, 5 runs (6 atoms): from 3 s (5×5×5 k-mesh, spin-polarised) to 5 s (7×7×7 k-mesh, spin-polarised, light settings) on 4 vCPUs (AMD EPYC), summing to 19 s.", "Our DFT code, PBE relaxation (6 atoms, 7×7×7 k-mesh, 5 steps): 10 s on 4 vCPUs (AMD EPYC).", "Our DFT code, PBE single point with band energies (6 atoms, 7×7×7 k-mesh, bands at 72 k-points): 5 s on 4 vCPUs (AMD EPYC).", "Together these used 2.8 vCPU-minutes."]}}